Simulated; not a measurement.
{"formula": "NiPt6Cu5", "space_group": "P2/m", "property": "Bader charges", "method": {"name": "r²SCAN, with Bader's analysis of the density", "program": "our DFT code", "known_error": "In our tests on over 100 crystals, our DFT code's and VASP's mean charges of an element differed by 0.01 e in the median, and by about 0.3 e at most, in perchlorates, where our DFT code's match a calculation with all the electrons."}, "notes": ["A Bader charge is not an oxidation state: in a salt it's usually smaller, and in an alloy it also counts how the atoms share the space.", "Our own script averages the atoms' charges, and gives any maximum of the density on a bond between two like atoms of a non-metal or metalloid to those atoms.", "Electrons between the atoms, as in an electride, count as an atom's unless the density has a maximum there.", "The values leave out spin–orbit coupling.", "The remaining notes are on the crystal's structure and ground state.", "r²SCAN can give a metal moments that are too large, or that the real one lacks, and can choose the wrong order."], "structure": {"cell": {"a": 4.491, "b": 5.5, "c": 6.544, "beta": 94.88}, "sites": [["Ni", "1a", 0, 0, 0], ["Pt", "2j", 0.5, 0.2489, 0], ["Pt", "4o", 0.16, 0.2494, 0.3301], ["Cu", "1b", 0, 0.5, 0], ["Cu", "2m", 0.3387, 0, 0.6637], ["Cu", "2n", 0.338, 0.5, 0.6643]], "relaxed_in": "r²SCAN", "starting_structure": "a calculated one from the Alexandria database"}, "values": {"mean_charges_e": {"Ni": 0.5, "Pt": -0.42, "Cu": 0.4}, "mean_basin_volumes_Å3": {"Ni": 9.9, "Pt": 16.8, "Cu": 10.0}}, "ground_state": {"method": "r²SCAN", "program": "our DFT code", "energy_above_hull_meV_per_atom": 26, "magnetic_order": "ferromagnetic"}, "run_times": {"this_property": ["Our DFT code, r²SCAN single point with Bader charges (12 atoms, 576 k-points, spin-polarised): 2.4 min on 16 vCPUs (AMD EPYC)."]}}